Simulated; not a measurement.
{"formula": "LaPd2Ge2", "space_group": "I4/mmm", "property": "orbital make-up of the electronic states", "method": {"name": "r²SCAN, with Löwdin's projections of the states", "program": "our DFT code", "known_error": "In our tests on 61 crystals, our DFT code and VASP agreed within 0.05 eV on a centre and 1 point on a share nine times in ten, but another choice of orbitals often changes a share by 10 to 60% of itself, and typically moves a centre by 0.1 eV, or by 0.3 for an early metal's d and 0.7 for a metal's p."}, "notes": ["Our DFT code projects the states on free atoms' orbitals, made orthogonal by Löwdin's method, and our own script averages over energy, so counts and shares are approximate.", "A shell's centre is the mean energy of the middle 80% of its filled states, over all its element's atoms, and its marks are the means around their 10% and 90% points. Its count includes its share of the bonds, so a formally empty shell has one too.", "Energies are from the Fermi level, and states are counted down to −12 eV, or −17 for La 5d, Ge 4s and Ge 4p. A shell may have gaps between its marks, so its centre is a mean and needn't be a level. Weight in a distant band can pull a mark far out, and the centre too.", "Densities of states are of both spins, and are converged to about 5%, except beside narrow peaks and in dips. Those at the Fermi level are averaged over about 0.1 eV, so beside a steep edge they take in its tail.", "The rest of the states lies in shells that aren't named, such as most elements' outer s, or in no orbital, as between the atoms. Most metals' empty p shells aren't projected on, so their neighbours' counts and shares take in part of that weight.", "The d shell of La is wide enough to take in part of the neighbours' states, so its weight in the filled states and at the Fermi level can be too high.", "The f shell of La is empty in the free atom, so its count is mixed in from other states, and its weight in the filled states and at the Fermi level depends much on the projection."], "caution": "The crystal's structure or ground state is in some doubt; see the notes after the results.", "structure": {"cell": {"a": 4.386, "c": 10.114}, "sites": [["La", "2a", 0, 0, 0], ["Pd", "4d", 0, 0.5, 0.25], ["Ge", "4e", 0, 0, 0.3758]], "relaxed_in": "r²SCAN", "starting_structure": "a calculated one from the Materials Project"}, "values": {"filled_shells": {"La 5d": {"electrons_per_atom": 2.0, "centre_eV": -2.39, "lower_mark_eV": -7.6, "upper_mark_eV": -0.2}, "La 4f": {"electrons_per_atom": 0.2, "centre_eV": -2.1, "lower_mark_eV": -5.4, "upper_mark_eV": -0.2}, "Pd 4d": {"electrons_per_atom": 9.3, "centre_eV": -3.34, "lower_mark_eV": -4.8, "upper_mark_eV": -1.6}, "Ge 4s": {"electrons_per_atom": 1.4, "centre_eV": -8.94, "lower_mark_eV": -10.3, "upper_mark_eV": -3.7}, "Ge 4p": {"electrons_per_atom": 2.8, "centre_eV": -3.08, "lower_mark_eV": -5.8, "upper_mark_eV": -0.5}}, "states_at_the_fermi_level_per_eV_per_atom": 0.52, "mean_states_per_eV_per_atom_in_ranges_from_the_fermi_level": {"−1.5 to 0 eV": 0.66, "−0.3 to 0 eV": 0.63, "0 to 0.3 eV": 0.41, "0 to 1.5 eV": 0.35}, "shares_at_the_fermi_level_percent": {"Ge 4p": 31, "La 5d": 29, "Pd 4d": 28, "Ge 4s": 4, "La 4f": 3, "the rest": 6}, "states_at_the_fermi_level_per_eV_per_atom_of_its_element": {"La 5d": 0.74, "La 4f": 0.078, "Pd 4d": 0.36, "Ge 4s": 0.051, "Ge 4p": 0.4}}, "ground_state": {"method": "r²SCAN", "program": "our DFT code", "energy_above_hull_meV_per_atom": 0, "magnetic_order": "none"}, "notes_on_the_results": {"notes": ["Within 1.5 eV of the Fermi level the density of states, per eV and atom and averaged over about 0.1 eV, is highest (0.94) at −0.35 eV. It stays above half of that from −1.38 to +0.08 eV. Within 1.5 eV of the Fermi level it is lowest (0.23) at the upper end of that range.", "The remaining notes are on the crystal's structure and ground state.", "Learned potentials relaxed some other structures of this formula and put them higher, and DFT didn't calculate them, so one may still be lower."]}, "run_times": {"this_property": ["Our DFT code, r²SCAN single point with density of states (5 atoms, 9×9×9 k-mesh, 16×16×16 k-mesh for the density of states): 21 s on 4 vCPUs (AMD EPYC)."]}}